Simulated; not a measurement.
{"formula": "CuMg2AlSe4", "space_group": "I-42m", "property": "point defect", "of": {"defect": "Mg on Cu's site"}, "method": {"name": "r²SCAN supercell at one k-point, searched from several starting structures in PBEsol, corrected for its size, and set against HSE06's band edges", "program": "VASP 6.6.1, with our DFT code for the band edges and the permittivity, and pydefect 0.10.1 for the correction", "known_error": "This sort of defect wasn't checked systematically, but donors' levels deeper than 0.1 eV were 0.4 eV from measured ones on average, and anion vacancies' 0.6 eV; formation energies were 0.5 eV off for Schottky and Frenkel pairs, nearly all in halides, and a like calculation of neutral oxygen vacancies was 0.8 eV off."}, "notes": ["Charges from +1 to −1 were calculated, in a supercell of 48 atoms whose images lie 10.8 Å apart. There, at one mean-value k-point, away from Γ, VASP relaxed ten defect structures with PBEsol, and then, with r²SCAN, the best at each charge that the defect held. A relaxation stops, often at its first step in the second functional, once it is predicted to gain under 4 meV more in the first or 8 meV in the second, and that gain is counted. One that runs out of steps may have up to 50 meV left. The size correction (after Kumagai and Oba) uses a static permittivity of 7.5 to 7.7 by axis.", "The remaining notes are on the crystal's structure and ground state.", "r²SCAN puts Cu's and Ag's filled d levels too high, so such a compound's gap is typically 0.6 to 1.1 eV too narrow, and can close."], "caution": "Some of these results are doubtful; see the notes after them.", "values": {"host_band_gap_eV": 2.72, "stable_charges": [1, 0], "transition_levels": [{"charges": "+1/0", "above_valence_band_eV": 2.67, "below_conduction_band_eV": 0.05, "kind": "shallow donor"}], "formation_energy_with_fermi_level_at_valence_band_top_eV": {"+1": -1.05, "0": 1.62, "-1": 4.79}, "formation_energy_with_fermi_level_in_mid_gap_eV": 0.31, "growth_for_these_energies": {"favours_the_defect": "most", "chemical_potentials_from_elements_at_0_K_eV": {"Mg": -2.15, "Cu": 0.0}, "in_equilibrium_with": ["the phases into which the crystal would decompose, in its place", "elemental Cu", "solid CuAlSe₂ from the Materials Project", "solid MgAl₂Se₄ (structure by analogy)"]}, "opposite_growth": {"chemical_potentials_from_elements_at_0_K_eV": {"Mg": -2.62, "Cu": -0.1}, "in_equilibrium_with": ["the phases into which the crystal would decompose, in its place", "solid MgSe from the Materials Project", "solid CuAlSe₂ from the Materials Project", "solid Cu₂AlSe₃ from OQMD"], "adds_to_formation_energy_eV": 0.37}}, "structure": {"cell": {"a": 5.767, "c": 11.493}, "sites": [["Cu", "2a", 0, 0, 0], ["Mg", "4d", 0, 0.5, 0.25], ["Al", "2b", 0, 0, 0.5], ["Se", "8i", 0.2457, 0.2457, 0.3844]], "relaxed_in": "r²SCAN", "starting_structure": "a calculated one from the Alexandria database"}, "ground_state": {"method": "r²SCAN", "program": "our DFT code", "energy_above_hull_meV_per_atom": 18, "magnetic_order": "none"}, "notes_on_the_results": {"notes": ["Aligned by the mean electrostatic potential, HSE06's valence-band top lies 0.74 eV below r²SCAN's, and its conduction-band bottom 0.04 eV above r²SCAN's, whose gap is 1.94 eV with the supercell's settings. Unless it is said below, a deep level stays put while those edges move, so its depth changes by that edge's shift.", "The level (+1/0) is shallow: no deeper state of its electron was found by a search that began in PBEsol, and a hydrogen-like model with a calculated band mass of 0.19 free-electron masses binds it by roughly 0.045 eV. No negative state was found to be stable in the gap (though the crossing (+1/−1) lies only 0.20 eV inside the conduction band).", "At a charge of +1, it has 4 Se at 2.56 Å, where Cu had 4 Se at 2.46 Å.", "At a charge of −1 it or the atoms near it can rearrange, but the best such structure that was found misses being stable by 0.45 eV where it comes nearest: it has 4 Se at 2.52 to 2.85 Å and 1 Al at 3.04 Å, where Cu had 4 Se at 2.46 Å, and lies 0.6 Å off the site, and one Al atom has moved 0.8 Å towards the defect's site.", "These energies put the crystal 18 meV per atom above its competing phases of other formulas, which is within the functional's error, so it is taken as level with them, which narrows the chemical potentials' range or fixes them.", "With the Fermi level less than 1.05 eV above the valence-band top its energy is below zero, so it would form until it had pushed the Fermi level back.", "Only the nearest neighbours are listed, so longer bonds may be left out. HSE06 often makes so wide a gap too narrow, by a few tenths of an eV or, in the widest, by over 2 eV, so levels may lie further from one edge or both than is given, and one just inside the true gap may be missed. The edges' error also passes into the formation energies of charged states, and of those with a shallow or localised carrier."]}, "run_times": {"this_property": ["Our DFT code, r²SCAN single point (8 atoms, 75 k-points): 10 s on 4 vCPUs (AMD EPYC).", "Our DFT code, HSE06 single point with band energies (8 atoms, 75 k-points, bands at 2 k-points): 40 s on 16 vCPUs (AMD EPYC).", "Our DFT code, r²SCAN single point with band energies (8 atoms, 5×5×5 k-mesh, bands at 4 k-points): 11 s on 4 vCPUs (AMD EPYC).", "Our DFT code, r²SCAN DFPT Γ-point phonons, permittivity and Born charges with their ground state (8 atoms, 75 k-points, further k-points of its own for the field's response): 34 s on 16 vCPUs (AMD EPYC).", "pydefect, finite-size charge corrections, 10 runs: 2 to 3 s each on 4 vCPUs (AMD EPYC), summing to 26 s.", "Its runs, timed or not, include those on the perfect crystal, and any on an element, but not those behind its hull of competing phases."]}}